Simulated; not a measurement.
{"formula": "Ca3P2", "space_group": "P-3m1", "property": "orbital make-up of the electronic states", "method": {"name": "r²SCAN+rVV10, with Löwdin's projections of the states", "program": "our DFT code", "known_error": "In our tests on 61 crystals, our DFT code and VASP agreed within 0.05 eV on a centre and 1 point on a share nine times in ten, but another choice of orbitals often changes a share by 10 to 60% of itself, and typically moves a centre by 0.1 eV, or by 0.3 for an early metal's d and 0.7 for a metal's p."}, "notes": ["Our DFT code projects the states on free atoms' orbitals, made orthogonal by Löwdin's method, and our own script averages over energy, so counts and shares are approximate.", "A shell's centre is the mean energy of the middle 80% of its filled states, over all its element's atoms, and its marks are the means around their 10% and 90% points. Its count includes its share of the bonds, so a formally empty shell has one too.", "Energies are from the valence-band top, and states are counted down to −17 eV. A shell may have gaps between its marks, so its centre is a mean and needn't be a level. Weight in a distant band can pull a mark far out, and the centre too.", "The shares of the highest filled and the lowest empty state are means over any states that are degenerate with them. Those within 0.3 eV can differ, since a flatter band nearby can outweigh that state.", "The rest of the states lies in shells that aren't named, such as most elements' outer s, or in no orbital, as between the atoms. Most metals' empty p shells aren't projected on, so their neighbours' counts and shares take in part of that weight.", "The empty d shell of Ca is projected on for the shares, and not for the counts.", "The d shell of Ca is wide enough to take in part of the neighbours' states, so its weight in the filled states can be too high.", "The remaining notes are on the crystal's structure and ground state.", "The gap in r²SCAN+rVV10 is typically 20 to 30% too narrow, by our tests."], "caution": "The crystal's structure or ground state is in some doubt; see the notes after the results.", "structure": {"cell": {"a": 4.674, "c": 6.906}, "sites": [["Ca", "1a", 0, 0, 0], ["Ca", "2d", "1/3", "2/3", 0.3379], ["P", "2d", "1/3", "2/3", 0.7716]], "relaxed_in": "r²SCAN+rVV10", "starting_structure": "a calculated one from the Open Quantum Materials Database"}, "values": {"filled_shells": {"P 3p": {"electrons_per_atom": 5.0, "centre_eV": -1.33, "lower_mark_eV": -2.4, "upper_mark_eV": -0.6}}, "shares_within_0.3_eV_of_the_valence_band_top_percent": {"P 3p": 76, "Ca 3d": 18, "the rest": 5}, "shares_within_0.3_eV_of_the_conduction_band_bottom_percent": {"Ca 3d": 86, "P 3p": 4, "the rest": 11}, "shares_of_the_highest_filled_state_percent": {"P 3p": 80, "Ca 3d": 16, "the rest": 5}, "shares_of_the_lowest_empty_state_percent": {"Ca 3d": 90, "P 3p": 2, "the rest": 8}}, "ground_state": {"method": "r²SCAN+rVV10", "program": "our DFT code", "energy_above_hull_meV_per_atom": 12, "magnetic_order": "none"}, "notes_on_the_results": {"notes": ["The remaining notes are on the crystal's structure and ground state.", "The crystal lies 12 meV per atom above another structure of this formula, one from OQMD in space group C2/m."]}, "run_times": {"this_property": ["Our DFT code, r²SCAN+rVV10 single point with density of states, 2 runs (5 atoms, 144 k-points, 1,568-point k-mesh for the density of states): 6 to 7 s each on 16 vCPUs (AMD EPYC).", "Of these, the runs added for the analysis of the shells (methods run: r²SCAN+rVV10) used 96 vCPU-seconds.", "Of these, the runs added for the analysis of the band edges (methods run: r²SCAN+rVV10) used 1.9 vCPU-minutes.", "A calculation may also rest on runs that weren't added for it."]}}